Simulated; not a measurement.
{"defect": "a dangling bond on Ge, backed by three Ge", "passivant": "H", "place": "0.9 Å into the Ge from interface 1, Ge(110) under GeO₂", "stack": "GeO₂ on Ge(110)", "series": ["H on the dangling bonds in a stack of GeO₂ on Ge(110)"], "model": "The clean cell has 202 atoms and is 11.4 × 12.0 Å in the plane. It repeats 16 Å of Ge and 12 Å of amorphous GeO₂, with no vacuum. In the plane the Ge has r²SCAN's lattice constant (a = 5.677 Å). The film is one small, fully bonded network of about 3.7 g/cm³, which stands in for the glass. The channel's atoms with one, two and three bonds to O number 10, 0 and 1 at interface 1, and 10, 0 and 1 at interface 2. The cell is one of 48 networks that were annealed by switching bonds under a model of springs, with four H atoms on chosen sorts of site. The learned potential PET-MAD relaxed the lowest, and r²SCAN chose among eight for a low energy, a clean gap, a small field in the channel and a usual density. The cell was aged until 47 anneals and pushes with PET-MAD proposed nothing that r²SCAN put 0.01 eV lower. r²SCAN then relaxed its atoms and its period. A real interface has many local structures, and this is only one.", "method": "Plane-wave PAW DFT in our DFT code, with waves that fade out about a cutoff of 510 eV and end at 561, the one k-point (¼, ¼, ¼) and 0.01 eV of Gaussian smearing. The meta-GGA r²SCAN and the screened hybrid HSE06 each relaxed all the atoms, at a fixed lattice. The learned potential PET-MAD, which knows no charge, relaxed 10 starts of the bare defect and 12 with the passivant, and proposed their forms. Rough neutral single points, and then the relaxed states' orbitals, suggested which charges could be stable with the Fermi level between about -1.6 and 2.0 eV on HSE06's scale below. No charge past ±4 was tried, nor past ±2 in a cell that differs from the clean one only by an O atom or an added H. r²SCAN relaxed the likeliest forms, and any that were built by rule, with the charge +1, 0 or −1 when bare and 0 with the passivant. In each charge that the passivated one held, it also relaxed any new form among the lowest two that another learned potential found from those forms and 32 or more distortions. HSE06 relaxed the lowest of them, and further starts. Each charge's lowest state was then solved again with a free spin and a search for lower electronic states. A charge counts only if it stays at the defect, and its periodic images are removed by this study's own solution of Komsa and Pasquarello's model for layered dielectrics. The single points are only of the charges that HSE06 holds. So small a cell can't show a shallow level. A layer's band edges are calculated apart, in the same functional on a k-mesh, and lined up by the potential at its inner atoms. They are the bulk material's, and lack a thin layer's confinement, though a monolayer's are those of the lone sheet. A crystal's have r²SCAN's shift from spin–orbit coupling, which nothing else has, and a glass's lie in the tails of its bands. No energy has vibrations or temperature.", "known_errors": "Against 10 measured activation energies of H₂'s reaction with dangling bonds and of the H's loss, with zero-point terms, HSE06 was 0.35 eV off on average (16% of their size). That missed our marks, but beat predicting no change between like cases. The others' mean misses were: HISS 0.36 eV (17%), r²SCAN 0.39 eV (18%). At the Si and Ge of a channel, its barriers counted from H₂ in the gas were on average 0.33 eV too low (21%), and its energies to free an H atom 0.48 eV too high (18%). Some of the measured barriers count from H₂ dissolved in the oxide, which could move that first error by 0.1 eV (6%) either way. Those are all in Si, SiGe, SiC or SiO₂, and no other material's, passivant's or step's energy was checked. r²SCAN's anharmonic X–H stretches were on average 2.6% from 12 measured ones, some of them on free surfaces. That failed our check, as it did no better between like cases than predicting no change. Against 10 measured levels of dangling bonds at Si and SiC under SiO₂, HSE06 was 0.58 eV off on average (28% of the gap). That failed our check, as it did no better between like cases than predicting no change. On Si its +1/0 levels were on average 0.31 eV too low (28%), and its 0/−1 levels 0.13 eV too high (12%). On SiC those of a C adatom over a second-layer C, which may not be the measured centre, were 2.01 eV too high (62%). Against 46 measured levels of main-group defects in bulk crystals, placed in the middle of such stacks' channels, HSE06 gave a value for 43, and was 0.13 eV off on average (7% of the gap). That missed our marks, but beat predicting no change between like cases. Against 24 measured levels of transition metals placed likewise, HSE06 was 0.18 eV off on average (13% of the gap). That passed our check. Against 9 measured levels in insulators, which are less surely assigned, HSE06 gave a value for 7, and was 0.54 eV off on average (8% of the insulator's calculated gap), mostly too low. That missed our marks, but beat predicting no change between like cases. Against 36 measured valence offsets at insulators, HSE06 was 0.73 eV off on average (36% of their size), mostly too low. That missed our marks, but beat predicting no change between like cases. HSE06's isotropic hyperfine couplings were a median of 22% from 9 measured ones. That missed our marks, but beat predicting no change between like cases. This stack's HSE06 barrier for holes from Ge into amorphous GeO₂, as a mean over its interfaces, is 0.70 eV (17%) under the median of 3 laboratories' measurements, which span 0.9 eV. A 4×4 k-mesh moved r²SCAN's formation energies of seven defects by up to 0.03 eV (about 1%) in a stack on Si that is 12 Å wide, and a Si vacancy's by 0.18 eV (about 5%) in one of 11 Å. The search for forms had one round unless the method says two, and it can miss a lower one, above all in a glass. After one round, a harder search put some charge over 0.1 eV lower in r²SCAN in 18 of 70 random defects, by 0.55 eV on average (19% of those formation energies) and up to 1.3. After two, a third round did so in 8 of 50 others, by 0.47 eV on average (23% of those formation energies) and up to 1.0. A state with fewer than two unpaired electrons had our DFT code's light search for lower electronic states, and its standard one lowered none of 180 such states. In 139 defects, VASP's r²SCAN levels on the same structures differed by 0.02 eV on average (0.8% of the first layer's HSE06 gap). In 73 cases drawn at random, a wider search from another seed found a passivated form over 0.1 eV lower in r²SCAN for 21, by up to 3.44 eV (74% of its binding energy). In 69 cases, VASP's r²SCAN binding energy on the same structures differed by 0.03 eV on average (0.5%).", "notes": ["The passivated site is the clean stack's own, which was built round this H.", "In each charge the search preferred forms in which the passivant stays as a cap on that atom. One with other bonds can be lower.", "The lone interstitial: In HSE06's charge +1 it brings the new bonds Ge39–H203 and Ge55–H203. In HSE06's charge −1 it brings the new bond Ge48–H203.", "Bare: At a level outside the gap of Ge, one of the two charges would in time give its carrier to those bands. It stays at the defect here, since this thin cell's gap is wider or its own atoms hold it.", "With the passivant: No other charge was run, as no form had an orbital at the defect that could take one in that range. This cell can't show a shallow level.", "The interstitial H that some binding energies count from isn't at the named place in every charge. In HSE06 its charge +1 lies 7.8 Å into the Ge."], "conventions": "Edges, levels and orbitals count from each functional's own valence edge of Ge, where that layer comes nearest to the bare defect, though a lone interstitial inside that layer counts from the edge at its own place. A built-in field makes that edge vary with depth, which moves any energy that changes the charge. A binding energy is what it takes to remove the passivant, and a reaction energy is negative where passivation gives energy off. An energy at an edge or at mid-gap has the Fermi level there in Ge, and each defect in its lowest held charge. Atoms keep their numbers in the clean stack, added ones follow those, and z runs across the layers. Each near atom is at its periodic image nearest the defect, so a bond may cross the cell's edge. An IAO charge is an atom's charge in our DFT code's intrinsic atomic orbitals.", "band_edges_eV": {"HSE06": {"Ge": {"valence": 0.0, "conduction": 0.67}, "amorphous GeO₂": {"valence": -3.2, "conduction": 1.99}}, "HISS": {"Ge": {"valence": 0.0, "conduction": 0.93}, "amorphous GeO₂": {"valence": -3.65, "conduction": 2.63}}, "TASK": {"Ge": {"valence": 0.0, "conduction": 0.73}, "amorphous GeO₂": {"valence": -2.75, "conduction": 2.48}}, "r²SCAN": {"Ge": {"valence": 0.0, "conduction": 0.26}, "amorphous GeO₂": {"valence": -2.54, "conduction": 1.4}}, "G₀W₀ from HSE06, in the bulk crystal, on HSE06's scale, with no like correction to the defect's levels": {"known_error": "G₀W₀'s edges aren't shown to be better than the hybrids'.", "Ge": {"valence": -0.51, "conduction": 0.27}}}, "binding_energy_eV": {"against a free H atom": {"with both in charge 0": {"HSE06": 3.1, "HISS": 3.19, "r²SCAN": 3.12}, "at the valence edge": {"HSE06": 3.1, "HISS": 3.19, "r²SCAN": 3.03}, "at mid-gap": {"HSE06": 2.87, "HISS": 3.12, "r²SCAN": 2.9}, "at the conduction edge": {"HSE06": 2.54, "HISS": 2.65, "r²SCAN": 2.77}}, "against interstitial H, as found at one place 5.9 Å into the Ge": {"at the valence edge, where HSE06 gives that the charge +1": {"HSE06": 2.08, "r²SCAN": 2.05}, "at mid-gap, where HSE06 gives that the charge +1": {"HSE06": 2.18, "r²SCAN": 2.05}, "at the conduction edge, where HSE06 gives that the charge −1": {"HSE06": 1.56, "r²SCAN": 1.91}}}, "reaction_energy_at_mid-gap_eV": {"exchanging atoms with H₂ molecules": {"HSE06": -0.61, "HISS": -0.85, "r²SCAN": -0.56}}, "effect on the gap of Ge": {"bare, it has a deep level in the gap; with the passivant, it is neutral across the gap": ["HSE06", "HISS"], "bare, it has the charge −1 across the gap, as a fixed charge or an ionised acceptor; with the passivant, it is neutral across the gap": ["r²SCAN"]}, "lowest_held_charges_as_the_Fermi_level_rises_through_that_gap": {"bare": {"HSE06": ["0", "−1"], "HISS": ["0", "−1"], "TASK": ["−1"], "r²SCAN": ["−1"]}, "passivated": {"HSE06": ["0"], "HISS": ["0"], "r²SCAN": ["0"]}}, "charge_transition_levels_eV": {"bare": {"+1/0": {"HSE06": -0.23, "HISS": -0.15, "TASK": -0.51, "r²SCAN": -0.4}, "0/−1": {"HSE06": 0.11, "HISS": 0.39, "TASK": -0.05, "r²SCAN": -0.1}}, "passivated": "No deep level was found."}, "agreement_of_the_functionals": {"spread_of_the_binding_energy_at_mid-gap": "0.25 eV, or 9% of HSE06's binding energy", "all_give_the_reaction_with_the_elements_one_sign": true, "all_give_one_effect_on_the_gap": false}, "bare_at_mid-gap_in_HSE06": [{"charge": "−1", "net_spin_moment_mu_B": 0, "atoms": [{"atom": "Ge94", "bonds_angstrom": {"Ge91": 2.48, "Ge95": 2.491, "Ge84": 2.503}, "bond_angles_degrees": [93.4, 93.7, 96.5], "iao_charge": -0.09, "iao_charge_in_the_clean_stack": 0.04}], "largest_move_of_a_host_atom_angstrom": {"within 5 Å": 0.54, "beyond": 0.08}, "included_correction_for_periodic_images_eV": 0.06}], "passivated_in_HSE06": [{"charge": "0", "net_spin_moment_mu_B": 0, "atoms": [{"atom": "Ge94", "bonds_angstrom": {"H97": 1.53, "Ge91": 2.423, "Ge95": 2.431, "Ge84": 2.435}, "bond_angles_degrees": [107.5, 108.9, 109.1, 110.0, 110.1, 111.2], "iao_charge": 0.04, "iao_charge_in_the_clean_stack": 0.04}, {"atom": "H97", "bonds_angstrom": {"Ge94": 1.53}, "iao_charge": 0.0, "iao_charge_in_the_clean_stack": 0.0}], "distances_across_the_defect_angstrom": {"Ge94–H97": 1.53}, "largest_move_of_a_host_atom_angstrom": {"within 5 Å": 0.0, "beyond": 0.0}, "included_correction_for_periodic_images_eV": 0.0, "near_atoms_angstrom": {"Ge94": [0.45, 0.0, -0.62], "H97": [-0.45, 0.0, 0.62], "Ge84": [-0.96, 0.04, -2.61], "Ge95": [1.86, -1.97, -0.64], "Ge91": [1.85, 1.98, -0.68], "O157": [-0.23, 2.03, 2.28], "O158": [2.69, 1.94, 0.88], "O199": [-2.43, 2.36, 0.61], "O162": [2.7, -1.93, 0.93], "Ge103": [-0.99, 3.23, 1.2], "H102": [-3.12, 1.4, 1.75], "O192": [-0.38, -3.7, 1.01], "O139": [-1.73, -0.75, 3.38], "Ge76": [-2.47, -1.89, -2.38], "Ge90": [0.45, -3.96, -0.56], "Ge89": [0.4, 3.95, -0.66], "O200": [-3.32, -1.85, 1.39], "Ge119": [-3.35, -0.69, 2.73], "O101": [-3.83, 0.87, 2.16]}}], "hydrogen's_vibrations_in_r²SCAN": {"charge": "0", "stretches_with_only_that_bond's_atoms_moving_per_cm": [{"bond": "Ge94–H97", "length_angstrom": 1.529, "with_H": {"harmonic": 2103, "anharmonic_fundamental": 2035}, "with_D": {"harmonic": 1498, "anharmonic_fundamental": 1463}}], "harmonic_modes_of_its_H_with_all_other_atoms_held_per_cm": [545, 567, 2089], "their_zero_point_energy_eV": {"H": 0.198, "D": 0.14}}, "run_times": ["r²SCAN relaxation in our DFT code, 7 runs (201 to 202 atoms): 78 to 329 s each on 16 vCPUs (AMD EPYC).", "search of the defect's forms with the learned potential PET-MAD, 4 runs (201 to 203 atoms): 93 to 268 s each on 16 vCPUs (AMD EPYC, Intel Xeon).", "r²SCAN single point with a search for lower states in our DFT code, 5 runs (201 to 202 atoms): 86 to 176 s each on 32 vCPUs (AMD EPYC).", "r²SCAN rough single points on the proposed forms in our DFT code, 7 runs (201 to 203 atoms): 65 to 220 s each on 16 vCPUs (AMD EPYC, AMD EPYC 9755, Intel Xeon 6975P-C, Intel Xeon Platinum 8488C).", "HSE06 relaxation in our DFT code (202 atoms): 318 s on 32 vCPUs (AMD EPYC).", "HSE06 single point with a search for lower states in our DFT code, 4 runs (201 to 202 atoms): 46 to 51 s each on one H200.", "HSE06 relaxation in our DFT code, 4 runs (201 to 202 atoms): 19 to 27 s each on one H200.", "HSE06 single point with a search for lower states in our DFT code, 4 runs (201 to 203 atoms): 45 to 51 s each on one H100.", "HISS single point with a search for lower states in our DFT code, 5 runs (201 to 202 atoms): 60 to 68 s each on one H200.", "TASK single point with a search for lower states in our DFT code, 4 runs (201 to 202 atoms): 105 to 195 s each on 32 vCPUs (AMD EPYC).", "relaxations with a learned potential, and not DFT, 7 runs (202 to 203 atoms): 5 to 13 s each on one shared H100.", "r²SCAN displacements of hydrogen in our DFT code (202 atoms): 461 s on 16 vCPUs (AMD EPYC).", "r²SCAN relaxation in our DFT code, 31 runs (202 to 203 atoms): 12 to 23 s each on one H100.", "r²SCAN single point with a search for lower states in our DFT code, 3 runs (203 atoms): 13 to 16 s each on one H100.", "HSE06 relaxation in our DFT code, 7 runs (203 atoms): 17 to 34 s each on one H100."]}